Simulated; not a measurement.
{"series": "CHCHCCCH*, on the clean faces of conductors", "what_changes": "the face", "about": "These values are gathered from the members' own records, and the series may have further members that aren't given here. A pair of members is compared in the methods that have both. The methods disagree on it if two put it in opposite orders, each by more than any stated margin, and it's otherwise too close to tell if one is within that margin. Signs are counted likewise. A percentage is null where the mean size is within the margin. Agreement between methods doesn't show that they're right.", "quantities": [{"quantity": "the energy of 5 CH4(g) → CHCHCCCH* + 8.5 H2(g), in eV", "methods_and_checks": ["Plane-wave PAW DFT. rev-vdW-DF2 made the structures and vibrations, from starts that learned potentials proposed, and r²SCAN+rVV10, optB88-vdW and RPBE are single points on those structures. optB88-vdW is close kin to rev-vdW-DF2, so their agreement shows little, and RPBE has no dispersion, so it binds large fragments too weakly. A star marks what is adsorbed. Each fragment is alone in its cell on a clean face, where a film that grows is crowded and rough. Energies are electronic, with no zero-point energy unless they say so. Against 9 binding energies of H, O and small molecules on Ru, Rh and Ir, derived from measurements, the mean absolute error was 0.33 eV (29% of the mean size) in rev-vdW-DF2, 0.49 (43%) in r²SCAN+rVV10, 0.33 (29%) in optB88-vdW and 0.29 (25%) in RPBE. In rev-vdW-DF2, all of them were too strong. RPBE's error is mostly that of NH₃ and two alkanes, which it binds too weakly or not at all. In rev-vdW-DF2, 7 differences between them of over 0.2 eV (0.61 on average) were 25% off, and 100% had the right sign. So rev-vdW-DF2 missed our pass mark (0.2 eV and 25%, with differences under 50% off and 85% right in sign). Trends between faces are barely tested. No measured case had a halogen, a precursor or a large ligand, or was on Mo or a compound."], "members": [{"member": "CoSi(100)", "rev-vdW-DF2": 6.21, "r²SCAN+rVV10": 6.79, "optB88-vdW": 6.37, "RPBE": 7.86}, {"member": "CoSi₂(110)", "note": "It moves distant atoms of the slab by up to 0.44 Å, so its energy may include a change of the face itself.", "rev-vdW-DF2": 6.06, "r²SCAN+rVV10": 6.73, "optB88-vdW": 5.93, "RPBE": 7.61}, {"member": "IrSi(011)", "rev-vdW-DF2": 6.21, "r²SCAN+rVV10": 6.74, "optB88-vdW": 6.26, "RPBE": 7.7}, {"member": "NiSi(111)", "rev-vdW-DF2": 5.9, "r²SCAN+rVV10": 6.44, "optB88-vdW": 5.91, "RPBE": 7.42}], "agreement": {"margin": 0.05, "all methods but RPBE": {"on_each_member's_sign": {"agree": 4, "disagree": 0}, "on_each_pair's_order": {"agree": 3, "disagree": 0, "too_close_to_tell": 3}}, "all methods": {"on_each_member's_sign": {"agree": 4, "disagree": 0}, "on_each_pair's_order": {"agree": 3, "disagree": 0, "too_close_to_tell": 3}}, "r²SCAN+rVV10 against rev-vdW-DF2": {"on_each_member's_sign": {"agree": 4, "disagree": 0}, "on_each_pair's_order": {"agree": 4, "disagree": 0, "too_close_to_tell": 2}, "mean_difference": 0.58, "mean_absolute_difference_as_percent_of_the_mean_size": 9.5, "mean_absolute_difference_in_changes_between_members_as_percent_of_their_mean_size": 42.6}, "optB88-vdW against rev-vdW-DF2": {"on_each_member's_sign": {"agree": 4, "disagree": 0}, "on_each_pair's_order": {"agree": 4, "disagree": 0, "too_close_to_tell": 2}, "mean_difference": 0.0225, "mean_absolute_difference_as_percent_of_the_mean_size": 1.4, "mean_absolute_difference_in_changes_between_members_as_percent_of_their_mean_size": 84.3}, "RPBE against rev-vdW-DF2": {"on_each_member's_sign": {"agree": 4, "disagree": 0}, "on_each_pair's_order": {"agree": 5, "disagree": 0, "too_close_to_tell": 1}, "mean_difference": 1.55, "mean_absolute_difference_as_percent_of_the_mean_size": 25.5, "mean_absolute_difference_in_changes_between_members_as_percent_of_their_mean_size": 47.2}}}]}